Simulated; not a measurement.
{"formula": "Mn(BF4)2", "space_group": "Pnma", "property": "band gap and magnetic moments under pressure", "method": {"name": "r²SCAN+U (U = 1.7 eV on Mn), from cells of slightly less and more volume with the shape and atoms relaxed, at 0 K", "program": "dft", "known_error": "In our tests of r²SCAN on nine mostly stiff crystals without moments, the gap's dE/d ln V was on average 1.0 eV from the measured one and its dE/dP 7 meV per GPa, though a soft crystal's error per GPa can be many times that, and those tests say nothing of a magnet's slopes."}, "notes": ["The remaining notes are on the crystal's structure and ground state.", "In our tests on five chlorides and bromides, the gap in r²SCAN with a U was up to 1.5 eV too narrow. We have tested no fluoride, whose gap may be several eV too narrow.", "r²SCAN+U can choose the wrong magnetic order, or give one to a crystal that really has none."], "caution": "Some of these results are doubtful; see the notes after them.", "structure": {"cell": {"a": 8.531, "b": 5.458, "c": 10.835}, "sites": [["Mn", "4c", 0.2464, 0.25, 0.1078], ["B", "4c", 0.1495, 0.25, 0.4097], ["B", "4c", 0.5002, 0.25, 0.6563], ["F", "4c", 0.0648, 0.25, 0.9634], ["F", "4c", 0.1118, 0.25, 0.7542], ["F", "4c", 0.2616, 0.25, 0.3154], ["F", "4c", 0.4977, 0.25, 0.1407], ["F", "8d", 0.0971, 0.5409, 0.1672], ["F", "8d", 0.1682, 0.0398, 0.4824]], "relaxed_in": "r²SCAN+U (U = 1.7 eV on Mn)", "starting_structure": "a measured one from the Crystallography Open Database"}, "values": {"gap_slope_with_pressure_meV_per_GPa": -42.5, "gap_slope_with_log_volume_eV": 1.7, "least_direct_gap_slope_with_log_volume_eV": 1.71, "log_moment_slope_with_log_volume": 0.0, "hydrostatic_bulk_modulus_GPa": 40.1}, "ground_state": {"method": "r²SCAN+U", "program": "dft", "energy_above_hull_meV_per_atom": 0, "band_gap_eV": 6.59, "magnetic_order": "antiferromagnetic", "kind_of_order_is_decided_in_this_method": false}, "notes_on_the_results": {"notes": ["With 2% less and more volume (steps of 0.02 in ln V), and the shape and atoms relaxed, in the same magnetic order, the pressure changes by +0.86 and −0.74 GPa, which is a bulk modulus of 40.1 GPa. Each 1% of volume changes a by 0.38%, b by 0.25% and c by 0.36%.", "The r²SCAN+U gap changes by −35 meV when squeezed and by +33 meV when stretched, so dE/d ln V is 1.70 eV and dE/dP is −42.5 meV per GPa.", "The gap stays direct, so the least direct gap has nearly the same slope.", "The integral of the spin density's size, which is 0.45 μB per atom, changes by 0.00% when squeezed and by 0.00% when stretched, so d ln m/d ln V is 0.00.", "Its elastic constants didn't settle whether the structure is mechanically stable, and these results are for it with its symmetry kept.", "The remaining notes are on the crystal's structure and ground state.", "The magnetic order is undecided, since the lowest states are too close to rank with confidence.", "The gap depends on the order: in r²SCAN+U and on the same k-points, another state, with a net moment of 2.5 μB per formula unit, has a gap that is 0.05 eV narrower."]}, "run_times": {"this_property": ["r²SCAN+U relaxation in a fixed cell, 6 runs (44 atoms, 90 k-points, spin-polarised): from 77 s (2 steps) to 3.1 min (5 steps) on 16 vCPUs (AMD EPYC), summing to 13 min.", "r²SCAN+U single point with band energies, 3 runs (44 atoms, 90 k-points, bands at 53 k-points, spin-polarised): 1.7 to 2.2 min each on 16 vCPUs (AMD EPYC), summing to 5.7 min.", "Together these used 4.9 vCPU-hours."]}}